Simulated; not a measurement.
{"formula": "Ba2GeAs2", "space_group": "P2_1/c", "property": "point defect", "of": {"defect": "Ba vacancy", "site": ["Ba", "4e", 0.4824, 0.6625, 0.1022]}, "method": {"name": "r²SCAN+rVV10 supercell at one k-point, searched from several starting structures in PBEsol, corrected for its size, and set against HSE06's band edges", "program": "VASP 6.6.1, with our DFT code for the band edges and the permittivity, and pydefect 0.10.1 for the correction"}, "notes": ["Charges from +2 to −4 were calculated, in a supercell of 60 atoms whose images lie 9.7 Å apart. There, at one mean-value k-point, away from Γ, VASP relaxed 60 defect structures with PBEsol, and then, with r²SCAN+rVV10, the best at each charge that the defect held. A relaxation stops, often at its first step in the second functional, once it is predicted to gain under 4 meV more in the first or 8 meV in the second, and that gain is counted. One that runs out of steps may have up to 50 meV left. The size correction (after Kumagai and Oba) uses a static permittivity of 14.9 to 18.9 by axis. Of two sites it is on the one that is lowest at a charge of −2, by 0.36 eV in PBEsol. Its other charges were started only there, and on another site its levels may differ."], "caution": "Some of these results are doubtful; see the notes after them.", "structure": {"cell": {"a": 8.743, "b": 9.69, "c": 7.662, "beta": 106.04}, "sites": [["Ba", "4e", 0.0034, 0.1418, 0.2577], ["Ba", "4e", 0.4824, 0.6625, 0.1022], ["Ge", "4e", 0.3604, 0.0318, 0.9756], ["As", "4e", 0.2363, 0.6003, 0.6637], ["As", "4e", 0.2436, 0.099, 0.6671]], "relaxed_in": "r²SCAN+rVV10", "starting_structure": "a calculated one from the Materials Project"}, "values": {"stable_charges": null, "transition_levels": null, "formation_energy_with_fermi_level_at_valence_band_top_eV": null, "formation_energy_with_fermi_level_in_mid_gap_eV": null}, "ground_state": {"method": "r²SCAN+rVV10", "program": "our DFT code", "energy_above_hull_meV_per_atom": 0, "magnetic_order": "none"}, "notes_on_the_results": {"notes": ["The band edges are HSE06's, by our DFT code, 0.9 eV apart. Aligned by the mean electrostatic potential, HSE06's valence-band top lies 0.15 eV below r²SCAN+rVV10's, and its conduction-band bottom 0.10 eV above r²SCAN+rVV10's, whose gap is 0.66 eV with the supercell's settings. Unless it is said below, a deep level stays put while those edges move, so its depth changes by that edge's shift.", "The defect's levels aren't settled, since the perfect crystal itself may gain by the distortion that the defect sets off.", "What follows is what came out all the same, and none of it is settled. As the Fermi level rises through the gap, the defect's charge goes from +2 to 0, then −2. (+2/0) lies 0.03 eV above the valence-band top and 0.88 eV below the conduction-band bottom. It takes more than one electron at once, but there the charge +1 lies 0.02 eV higher, so near that a negative U isn't shown. (0/−2) isn't settled: at a charge of −1, the search for a trapped hole found only one that has at most a quarter of its orbital on any one atom, and whose depth this method can't give. Whatever that state's energy, the charges 0 and −2 cross 0.35 eV above the valence-band top and 0.56 eV below the conduction-band bottom. The charge of 0 may not be stable at all, since the state at a charge of −1 may lie lower.", "At a charge of −2, its 6 nearest As (at first 3.27 to 3.65 Å away) move about 0.1 Å outwards, its 4 nearest Ge (at first 3.39 to 3.81 Å away) move about 0.05 Å inwards, and its nearest Ba (at first 3.57 Å away) moves about 0.45 Å inwards. At a charge of 0, its 6 nearest As (at first 3.27 to 3.65 Å away) move about 0.1 Å outwards, its 4 nearest Ge (at first 3.39 to 3.81 Å away) move by up to 0.2 Å outwards and 0.1 Å inwards, and its nearest Ba (at first 3.57 Å away) moves about 0.55 Å inwards. At a charge of +2, one Ge atom nearby moves 3.2 Å, into the empty site, and then has 2 As at 2.55 to 2.70 Å and 1 Ge at 2.78 Å, and 6 atoms have between them formed 2 As–Ge bonds of 2.39 to 2.70 Å, 1 As–As bond of 2.44 Å and 1 Ge–Ge bond of 2.78 Å.", "Formation energy, not settled: 1.39 eV with the Fermi level in mid-gap (1.55 eV at the valence-band top and 0.47 eV at the conduction-band bottom), under the conditions of growth that favour the defect most, with a chemical potential, counted from the element at 0 K, of −2.45 eV for Ba, in equilibrium with solid Ba₃Ge₂As₄ (structure by analogy). Under the conditions that favour it least, it costs 0.85 eV more.", "At the higher charges, the vacancy's holes can bond the anions around it in many ways. So further starting structures brought those anions together, or moved one towards the empty site. The most promising new structures, if any, were also relaxed in r²SCAN+rVV10, and count where it finds them clearly lower. A still lower one isn't ruled out. The spin isn't settled, since with two unpaired electrons the charge of 0 lies only about 0.12 eV higher than with none. That near the valence-band top, and at so high a charge, (+2/0) may not lie in the gap at all, given the error of the correction for the cell's size.", "These further numbers aren't settled. A state at a charge of −1 isn't counted, since a carrier might trap itself more deeply. If it is counted, then by r²SCAN+rVV10's own states, at +2, +1, 0, −1 and −2, (0/−1) lies 0.25 eV above the valence-band top, and (−1/−2) lies 0.45 eV above the valence-band top. At a charge of −1 the search for a trapped hole found one that is bound by 0.45 eV, but only 13% of it lies on its leading atom. The distortion that traps the hole costs 0.20 eV, so that its light would peak at 0.27 eV.", "Each charge's spin was chosen at a k-point that splits degenerate levels, and in PBEsol unless another came close there, so a higher one may be the true one. At a charge of +2 it has in effect become Ge on Ba's site beside a vacancy of Ge. No barrier to that change was calculated, so a plain vacancy may persist, with other levels. Only the nearest neighbours are listed, so longer bonds may be left out.", "The remaining notes are on the crystal's structure and ground state.", "At its size, the gap in r²SCAN+rVV10 is typically 20 to 40% too narrow, by our tests, and can be under half the real one."], "on_the_method": {"known_error": "This sort of defect wasn't checked systematically, but donors' levels deeper than 0.1 eV were 0.4 eV from measured ones on average, and anion vacancies' 0.6 eV; formation energies were 0.5 eV off for Schottky and Frenkel pairs, nearly all in halides, and a like calculation of neutral oxygen vacancies was 0.8 eV off."}}, "run_times": {"this_property": ["Our DFT code, r²SCAN single point (20 atoms, 16 k-points): 16 s on 4 vCPUs (AMD EPYC).", "Our DFT code, r²SCAN single point (20 atoms, 72 k-points): 14 s on 16 vCPUs (AMD EPYC).", "Our DFT code, r²SCAN single point with band energies, 3 runs (20 atoms, 40 k-points): from 13 s (bands at 29 k-points) to 34 s (bands at 99 k-points) on 16 vCPUs (AMD EPYC), summing to 62 s.", "Our DFT code, HSE06 single point with band energies (20 atoms, 24 k-points, bands at 3 k-points): 4.5 min on 32 vCPUs (AMD EPYC).", "Our DFT code, r²SCAN single point with band energies (20 atoms, 36 k-points, bands at 4 k-points): 10 s on 16 vCPUs (Intel Xeon).", "Our DFT code, r²SCAN DFPT Γ-point phonons, permittivity and Born charges with their ground state (20 atoms, 40 k-points, further k-points of its own for the field's response): 3.9 min on 16 vCPUs (AMD EPYC).", "pydefect, finite-size charge corrections, 71 runs: 2 to 6 s each on 4 vCPUs (AMD EPYC), summing to 3.6 min.", "Its runs, timed or not, include those on the perfect crystal, and any on an element, but not those behind its hull of competing phases."]}}